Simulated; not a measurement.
{"formula": "ScGaO3", "space_group": "P6_3/mmc", "property": "relaxed structure and formation energy", "method": {"name": "r²SCAN", "program": "dft", "known_error": "On oxides and halides in our tests, it missed measured formation enthalpies by 0.07 eV per atom and volumes by 1% on average. Its competing phases and elements may have used any of our builds. Put on one zero, their energies agreed within 0.13 meV per atom in nine of ten, but about one magnetic run in fifty ended in another state."}, "notes": ["A learned potential took the relaxation's first steps, and DFT finished it. No distortion of lower symmetry was looked for, except any that an order of spins or orbitals brings, so the crystal may be unstable against one.", "The hull is built from a list of measured and predicted phases of these elements, in the same method. Most of those were relaxed by a learned potential and then loosely by DFT, which in a few left the potential's cell as it was.", "In our tests the cohesive energies of 22 transition metals missed by 0.4 eV per atom on average, and a compound carries its elements' errors in proportion.", "A label such as O1 counts that element's sites, in the structure's order.", "The formation energy is relative to hcp Sc (ferromagnetic in r²SCAN, unlike the real metal; the moments lower that metal by about 40 meV per Sc atom), α-Ga and O₂ molecules.", "The relaxed crystal is itself among the listed phases, one from the Materials Project.", "The gap in r²SCAN is typically 20 to 30% too narrow, by our tests."], "structure": {"cell": {"a": 3.286, "c": 11.755}, "sites": [["Sc", "2a", 0, 0, 0], ["Ga", "2c", "1/3", "2/3", 0.25], ["O", "2b", 0, 0, 0.25], ["O", "4f", "1/3", "2/3", 0.0841]], "relaxed_in": "r²SCAN", "before_relaxation": {"source": "a calculated one from the Alexandria database", "space_group": "P6_3/mmc", "cell": {"a": 3.322, "c": 11.881}, "sites": [["Sc", "2a", 0, 0, 0], ["Ga", "2c", "1/3", "2/3", 0.25], ["O", "2b", 0, 0, 0.25], ["O", "4f", "1/3", "2/3", 0.0836]]}}, "values": {"formation_energy_eV_per_atom": -2.959, "energy_above_hull_meV_per_atom": 14, "cohesive_energy_eV_per_atom": 6.04, "band_gap_eV": 3.55, "gap_is_direct": false, "least_direct_gap_eV": 3.69, "density_g_per_cm3": 4.91, "volume_Å3_per_atom": 10.99, "magnetic_order": "none", "dimensions_of_bonding": 3, "is_polar": false, "nearest_neighbours_Å": {"Ga–O": 1.9, "Sc–O": 2.14}, "neighbours": {"Sc": "6 O at 2.14 Å [ScO₆ octahedron, angles 80 to 100°]", "Ga": "5 O (3 at 1.90 and 2 at 1.95 Å) [GaO₅ trigonal bipyramid]", "O1": "3 Ga at 1.90 Å", "O2": "1 Ga at 1.95 Å and 3 Sc at 2.14 Å"}, "shortest_distances_of_other_pairs_Å": {"Sc–Sc": 3.29, "Ga–Ga": 3.29, "Sc–Ga": 3.5}, "lowest_mixture_of_other_formulas": [{"formula": "Ga2O3", "space_group": "C2/m", "share_of_atoms": 0.5, "formation_energy_eV_per_atom": -2.087, "structure_is_from": "the Materials Project"}, {"formula": "Sc2O3", "space_group": "Ia-3", "share_of_atoms": 0.5, "formation_energy_eV_per_atom": -3.857, "structure_is_from": "the Materials Project"}], "energy_above_that_mixture_meV_per_atom": 13}, "notes_on_the_results": {"notes": ["Through its 6 O, Sc shares edges with 6 Sc, and corners with 6 Ga. Through its 5 O, Ga shares corners with 6 Sc and 6 Ga (Ga–O–Ga 120°).", "The crystal lies 14 meV per atom above another structure of this formula, one from the Materials Project in space group P6_3cm. That structure has a formation energy of −2.973 eV per atom and 10.9 Å³ per atom, and is listed with 30 atoms in its primitive cell. On its own mesh of k-points, that structure's gap is 3.9 eV in r²SCAN.", "No moments survive from a start with parallel spins.", "The band gap is indirect, from K to Γ. The least direct gap lies at Γ."]}, "run_times": {"relaxation_and_ground_state": ["The learned potential PET-MAD, first guess at the structure, which DFT may not use (10 atoms): 18 s on 4 vCPUs (AMD EPYC).", "r²SCAN single point, 2 runs (10 atoms): 7 s (484 k-points) and 8 s (98 k-points, spin-polarised) on 4 vCPUs (AMD EPYC).", "r²SCAN relaxation (10 atoms, 98 k-points, 6 steps): 6 s on 4 vCPUs (AMD EPYC).", "r²SCAN single point with band energies, 2 runs (10 atoms, 98 k-points): 5 s (bands at 12 k-points) and 8 s (bands at 79 k-points) on 4 vCPUs (AMD EPYC).", "Together these used 3.5 vCPU-minutes."]}}